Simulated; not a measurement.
{"step": "HCOOH* → HCO* + OH*", "covered_by": "(EtCp)*, 3 in the cell, or 1.9 a nm²", "abbreviations": {"EtCp": "ethylcyclopentadienyl, C7H9"}, "face": "Rh(111)", "about": "Part of a network of reactions for the thermal atomic layer deposition of Rh on itself. The slab was cut from the crystal at rev-vdW-DF2's lattice (a = 3.811 Å), and is 6.6 Å thick, with its lowest 50% of atoms held. In rev-vdW-DF2's tests of this slab with Cl, CO and an adatom, a finer k-mesh than the energies' moved an energy of adsorption by up to 0.01 eV (0.6%), a wider cell (where the site was the same) by 0.04 eV (2.1%), and more held layers by 0.06 eV (3.0%), where the percentages are of those energies' mean size. The clean slab has no moment in rev-vdW-DF2, but r²SCAN+rVV10 has a magnetic state that is 3 meV an atom lower, which isn't used.", "method": "Plane-wave PAW DFT in our DFT code. rev-vdW-DF2 made the structures and vibrations, from starts that learned potentials proposed, and r²SCAN+rVV10, optB88-vdW and RPBE are single points on those structures. optB88-vdW is close kin to rev-vdW-DF2, so their agreement shows little. RPBE has no dispersion, so it binds large fragments too weakly, to the slab and to each other. A star marks what is adsorbed. Energies are electronic, with no zero-point energy unless they say so. PET-MAD ran with D3 dispersion. The slab is Rh100, with its lowest 50 atoms held, in a cell of 1.57 nm² by 25 Å, with a dipole correction. Its k-mesh is 2×2 shifted for structures and 3×3 for energies, which are extrapolated from a Gaussian smearing of 0.2 eV. Each energy had a search for lower electronic states. rev-vdW-DF2's also tested for a magnet, and the other methods have spin only where it found one. In a bond or a structure the slab's atoms are marked (s) and the layer's (l), and z is from the slab's highest atom under the layer alone. Atoms count as bonded within 1.22 times the sum of their covalent radii plus 0.1 Å, and hollows of different stacking aren't told apart. Wavenumbers are with the slab held still, so by the reduced mass the stretch of a bond to one of its atoms is too low, by up to about half where that atom is much the lighter. The layer is held still too, so the stretch of a heavy atom's bond to one of its light atoms can be several times too low. The layer's copies are spectators, and whatever the equation names is added to them. Every structure has that same count, which stay whole on the slab but are arranged anew, and its energy is taken against the layer alone, as its own search arranged it, which needn't be the lowest way. What is added can squeeze the spectators into the rest of a small cell, which can cost more than on a wide face at this coverage. Only a metal atom that is added, bare or in a complex, may bond to spectators, and not if one of its ligands is their like. Any other bond to one counts as another species, and so as another step. Whether such a layer would form, or last at a process's temperature, isn't tested here. Each reactant and product is at its lowest found, in a cell of its own with the whole layer.", "the_layer_alone_in_rev-vdW-DF2": {"copies_by_their_bonds": {"C to 1 Rh (×5)": 3}}, "search": "The learned potential PET-MAD began 18 scans and 40 guesses with the bonds half made, tried tops in 80 further arrangements of the spectators, and refined the lowest. DFT tried 3 of its lowest paths, and a lower one may exist. Moves between sites, of the spectators too, are taken to be faster than the step.", "known_errors": ["Against 15 barriers of small molecules on Ru, Rh, Ir and NiAl, derived from measurements (three are those of functionals that match molecular beams, one of them RPBE), the mean absolute error was 0.41 eV (46% of the mean size) in rev-vdW-DF2, 0.50 (55%) in r²SCAN+rVV10, 0.35 (39%) in optB88-vdW and 0.16 (18%) in RPBE. On average rev-vdW-DF2 put the 7 from the gas 0.56 eV (77%) too low, the 5 splittings on the surface 0.29 eV (31%) too low and the 3 recombinations 0.28 eV (22%) too high. In rev-vdW-DF2, 29 differences between them of over 0.2 eV (0.87 on average) were 58% off, and 86% had the right sign. So rev-vdW-DF2 missed our pass mark (0.2 eV and 25%, with differences under 50% off and 85% right in sign). RPBE met it. Trends between faces are barely tested. No measured case had a halogen, a precursor or a large ligand, or was on Mo or a silicide.", "That check is of clean faces. Among spectators only two values were checked, water's binding among O on Ru and CO's barrier to burning among O on Rh (with 0.44 of a layer, against the measured 0.5), and the mean absolute error was 0.18 eV (20% of the mean size) in rev-vdW-DF2, 0.33 (37%) in r²SCAN+rVV10, 0.18 (21%) in optB88-vdW and 0.27 (30%) in RPBE. These are too few for a pass.", "A lower arrangement may exist. A fragment that is no step's reactant has seldom had such a start.", "Of 161 random states and tops on covered faces, a search twice as long from another seed found one lower by over 0.1 eV for 29 (18%), by 1.12 eV at most, and only a higher one for 25. It found one for 1 of the 2 that had none.", "In 14 random cases with no spin in the narrower cells, VASP's r²SCAN+rVV10 gave the saddles' heights over their two ends within 0.008 eV of this program's on average (1.0% of their mean size), and 0.04 eV at worst."], "outcome": "The top is a saddle that was converged on DFT's forces, with a negative curvature along its mode. DFT relaxations from its two sides gave the structures before and after it. Those could stop at 0.05 eV/Å, so either may be a shelf and no true minimum.", "top_above_the_reactants_eV": {"covered": {"rev-vdW-DF2": 0.38, "r²SCAN+rVV10": 0.36, "optB88-vdW": 0.36, "RPBE": 0.28, "range": "0.10 eV, 29% of their mean size (0.02 eV without RPBE)"}, "clean": {"rev-vdW-DF2": 0.52, "r²SCAN+rVV10": 0.45, "optB88-vdW": 0.5, "RPBE": 0.79}}, "top_above_the_free_molecule_eV": {"covered": {"rev-vdW-DF2": -0.25, "r²SCAN+rVV10": -0.48, "optB88-vdW": -0.35, "RPBE": 0.55, "range": "1.03 eV, 253% of their mean size (0.23 eV without RPBE)", "signs": "differ, but only by RPBE's"}, "clean": {"rev-vdW-DF2": -0.22, "r²SCAN+rVV10": -0.48, "optB88-vdW": -0.27, "RPBE": 0.71}}, "top_above_the_products_eV": {"covered": {"rev-vdW-DF2": 0.61, "r²SCAN+rVV10": 0.73, "optB88-vdW": 0.55, "RPBE": 0.13, "range": "0.60 eV, 119% of their mean size (0.18 eV without RPBE)"}}, "reaction_energy_eV": {"covered": {"rev-vdW-DF2": -0.23, "r²SCAN+rVV10": -0.37, "optB88-vdW": -0.19, "RPBE": 0.15, "range": "0.52 eV, 221% of their mean size (0.18 eV without RPBE)", "signs": "differ, but only by RPBE's"}}, "rise_of_the_top_from_the_clean_face_eV": {"rev-vdW-DF2": -0.04, "r²SCAN+rVV10": 0.0, "optB88-vdW": -0.08, "RPBE": -0.15, "range": "0.15 eV, of values near zero (0.08 eV without RPBE)", "signs": "too near zero to tell"}, "rates": {"about": "By transition-state theory, at kT/h over the highest in free energy of the top and the two sides, with no tunnelling, diffusion or count of equivalent paths. Where two fragments meet, a constant is per site, and is to be multiplied by both coverages. The adsorbate's atoms vibrate harmonically on a rigid slab, with imaginary modes and those under 50 cm⁻¹ raised to that, which understates the entropy of what is loosely bound. They leave out the layer's own vibrations and the entropy of its arrangements.", "°C": [200, 300, 400], "forward": {"rev-vdW-DF2_zero_point_change_to_the_top_eV": -0.04, "rev-vdW-DF2_prefactor_over_the_top_at_300_°C_per_s": "1.3e+12", "log10_rate_constant_per_s": {"rev-vdW-DF2": [8.4, 9.1, 9.6], "r²SCAN+rVV10": [8.7, 9.3, 9.8], "optB88-vdW": [8.6, 9.3, 9.7], "RPBE": [9.5, 10.0, 10.4], "range": [1.1, 0.9, 0.8], "range_without_RPBE": [0.3, 0.2, 0.2]}}, "backward": {"rev-vdW-DF2_zero_point_change_to_the_top_eV": 0.02, "rev-vdW-DF2_prefactor_over_the_top_at_300_°C_per_s": "5.1e+12", "log10_rate_constant_per_s": {"rev-vdW-DF2": [6.0, 7.2, 8.0], "r²SCAN+rVV10": [4.7, 6.1, 7.1], "optB88-vdW": [6.6, 7.7, 8.4], "RPBE": [11.1, 11.4, 11.6], "range": [6.4, 5.3, 4.5], "range_without_RPBE": [1.9, 1.6, 1.3]}}, "from_the_gas": {"about": "Of an ideal gas that is trapped at every collision, and then either leaves or takes this step, on 15 sites a nm². It assumes a free way to where the path begins, which may be a ready hole in the layer, so the real chance may be orders of magnitude lower.", "collisions_per_site_and_s_at_10_Pa": [12000.0, 11000.0, 10000.0], "log10_chance_per_collision_if_the_way_in_is_free": {"rev-vdW-DF2": [-1.8, -2.2, -2.4], "r²SCAN+rVV10": [-0.1, -0.4, -0.8], "optB88-vdW": [-0.8, -1.3, -1.7], "RPBE": [-10.4, -9.3, -8.5], "range": [10.3, 8.9, 7.7], "range_without_RPBE": [1.7, 1.8, 1.6]}}}, "in_rev-vdW-DF2": {"apart": {"HCOOH*": "O to 1 Rh", "HCO*": "C to 2 Rh; O to 1 Rh", "OH*": "O to 2 Rh"}, "along_the_path": {"before": {"eV_against_the_top_on_the_structures_mesh": -0.2, "parting_C2–O4_Å": 1.5, "bonded": "O to 1 Rh (×2); C to 1 Rh"}, "top": {"eV_against_the_top_on_the_structures_mesh": 0.0, "parting_C2–O4_Å": 2.03, "bonded": "O to 1 Rh (×2); C to 1 Rh"}, "after": {"eV_against_the_top_on_the_structures_mesh": -0.36, "parting_C2–O4_Å": 3.58, "bonded": "O to 1 Rh; C to 1 Rh; O to 2 Rh"}}, "at_the_top": {"bonds_to_the_slab_Å": {"O1–Rh(s)": [2.16], "C2–Rh(s)": [1.99], "O4–Rh(s)": [2.07]}, "own_bonds_Å": {"O1–C2": 1.27, "C2–H3": 1.11, "O4–H5": 0.98}, "bader_charge_e": -0.68, "bader_charges_e": {"O1": -1.08, "C2": 0.77, "H3": 0.06, "O4": -0.95, "H5": 0.52}, "work_function_eV": {"the_layer_alone": 3.77, "with_it": 3.85}, "wavenumbers_cm-1": "223i 139 157 202 327 374 389 530 639 733 859 1147 1320 2871 3597", "to_the_nearest_spectators_Å": ["O4–H(l) 2.42", "O1–H(l) 2.50", "O1–H(l) 2.86"], "structure_Å": "O1 0.00 0.00 1.88; C2 -0.30 -1.23 1.74; H3 -0.64 -1.79 2.63; O4 1.54 -2.06 1.87; H5 1.99 -1.28 2.24; Rh(s) 0.44 0.48 -0.18; Rh(s) -0.85 -1.86 -0.07; Rh(s) 1.84 -1.91 -0.18; H(l) 3.18 -3.78 2.36; H(l) -2.34 0.80 2.23; H(l) 2.44 1.44 2.26"}}, "notes": ["Some of the clean face's values are from a cell of another width.", "In RPBE the reactant lies above the free molecule at this structure, so barriers and rates from that state mean little there."], "doubts": ["The barrier to getting through the layer from the gas has no estimate here, and may be what limits this step.", "Some of these results are doubtful; see the notes after them."], "notes_on_the_results": {"doubts": ["In rev-vdW-DF2 1 of 5 starts of HCOOH* on the clean face didn't stay as they were. The lowest of those became COOH* + H*, 0.43 eV below the given state, which may be short-lived."]}, "run_times": ["a search for a fragment's layers with the learned potential PET-MAD (196 atoms): 5,414 s on 16 vCPUs (AMD EPYC).", "anneals by molecular dynamics, and relaxations with a learned potential, and not DFT (148 atoms): 151 s on one shared H100.", "relaxations with a learned potential, and not DFT (148 atoms): 2 s on one shared H100.", "rev-vdW-DF2 relaxation of a slab in our DFT code, 4 runs (148 atoms): 280 to 813 s each on 16 vCPUs (AMD EPYC).", "rev-vdW-DF2 single point on a slab in our DFT code, with a search for lower electronic states, 4 runs (148 to 153 atoms): 108 to 1,848 s each on 16 vCPUs (AMD EPYC, Intel Xeon).", "a search for a fragment's poses with the learned potential PET-MAD (105 atoms): 525 s on 16 vCPUs (AMD EPYC).", "a search for a step's saddles with the learned potential PET-MAD, 2 runs (105 to 153 atoms): 1,330 to 2,769 s each on 16 vCPUs (AMD EPYC, Intel Xeon).", "a search for a fragment's poses among spectators with the learned potential PET-MAD (153 atoms): 997 s on 16 vCPUs (Intel Xeon).", "rev-vdW-DF2 search for a saddle and its ends in our DFT code, with the learned potential PET-MAD choosing the steps (153 atoms): 1,474 s on 16 vCPUs (AMD EPYC).", "r²SCAN+rVV10 single point on a slab in our DFT code, with a search for lower electronic states, 2 runs (148 to 153 atoms): 562 to 1,383 s each on 16 vCPUs (AMD EPYC, Intel Xeon).", "optB88-vdW single point on a slab in our DFT code, with a search for lower electronic states, 2 runs (148 to 153 atoms): 171 to 185 s each on 16 vCPUs (AMD EPYC, Intel Xeon).", "RPBE single point on a slab in our DFT code, with a search for lower electronic states, 2 runs (148 to 153 atoms): 121 to 149 s each on 16 vCPUs (AMD EPYC).", "rev-vdW-DF2 force constants of an adsorbate by finite differences in our DFT code (153 atoms): 1,242 s on 16 vCPUs (AMD EPYC)."]}